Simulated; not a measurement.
{"formula": "Na3Y3NpSe8", "space_group": "R-3m", "property": "electric field gradients and quadrupole couplings", "method": {"name": "r²SCAN+rVV10", "program": "dft", "known_error": "In our tests on 74 crystals, none a known magnet or with a U, 83 quadrupole couplings lay typically 10% from the measured ones, but small ones can be far off, and in four salts with nearly degenerate d orbitals Fe's Mössbauer splittings were mostly 1.6 to 3 times too large."}, "notes": ["The gradients are for atoms at rest. Vzz is the tensor's principal value of largest size. A coupling is the size of eQVzz/h, for the isotope's tabulated quadrupole moment Q (Stone, IAEA, INDC(NDS)-0833, 2021). A site's number counts its element's sites in the structure's order.", "Spin–orbit coupling is left out, which can move the gradients at and beside Np. In our tests it moved some heavy elements' by next to nothing, and Bi's in Bi₂Se₃ by over half.", "The remaining notes are on the crystal's structure and ground state.", "A partly filled 5f shell has several states in r²SCAN, and a calculation can end in one that is up to 0.1 eV per atom above the lowest, with another gap and another ranking of the magnetic orders.", "The ground state's moments on neptunium are the spins alone, without the orbital moments that spin–orbit coupling brings. The real moments on neptunium, and their order, may be quite different, or they may vanish.", "r²SCAN puts the filled 5f levels of neptunium too high and the empty ones too low, so the real gap may be much wider than r²SCAN's.", "With spin–orbit coupling a gap in r²SCAN+rVV10 is usually too narrow, so it needn't be nearer the real one than the gap without.", "r²SCAN+rVV10 can choose the wrong magnetic order, or give one to a crystal that really has none."], "caution": "Some of these results are doubtful; see the notes after them.", "structure": {"cell": {"a": 8.235, "c": 20.565}, "sites": [["Na", "9d", 0.5, 0, 0.5], ["Y", "9e", 0.5, 0, 0], ["Np", "3a", 0, 0, 0], ["Se", "6c", 0, 0, 0.2555], ["Se", "18h", 0.1653, 0.8347, 0.0767]], "relaxed_in": "r²SCAN+rVV10", "starting_structure": "a calculated one from the Alexandria database"}, "values": {"sites": {"Na": {"Vzz_1e21_V_per_m2": -0.083, "asymmetry": 0.08, "Vzz_axis": "at 43° to its shortest bond (to Se)", "isotope": "23Na", "quadrupole_coupling_size_MHz": 0.209, "highest_NQR_line_MHz": 0.105}, "Y": {"Vzz_1e21_V_per_m2": 1.04, "asymmetry": 0.64}, "Np": {"Vzz_1e21_V_per_m2": null}, "Se1": {"Vzz_1e21_V_per_m2": 0.009, "asymmetry": 0.94}, "Se2": {"Vzz_1e21_V_per_m2": -1.27, "asymmetry": 0.23}}}, "ground_state": {"method": "r²SCAN+rVV10", "program": "dft", "energy_above_hull_meV_per_atom": 25, "magnetic_order": "antiferromagnetic"}, "notes_on_the_results": {"notes": ["In 10²¹ V/m², Vzz comes out as +10.1 (asymmetry 0.01) at Np. That isn't given as a value, since the f shell may be partly filled, and this calculation can't be relied on for which of its orbitals are filled.", "Among the atoms of Na, Vzz lies along 3 different directions.", "The gradients are those of the magnetic state, whose order, uneven filling of the orbitals or slight distortion can give a site a gradient or an asymmetry that the structure's symmetry forbids. Where it makes a site's atoms differ, the largest is given. Vzz runs from −1.27 to −1.23 at Se2. An NQR line leaves out the hyperfine field of that order, which would split it.", "Where the asymmetry is near 1, Vzz's sign and axis say little.", "The remaining notes are on the crystal's structure and ground state.", "The ground state's band edges weren't searched for again with spin–orbit coupling, so its gap with that may be too wide."]}, "run_times": {"this_property": ["r²SCAN+rVV10 single point with electric field gradients (30 atoms, 60 k-points, spin-polarised): 2.7 min on 16 vCPUs (Intel Xeon)."]}}